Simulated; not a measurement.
{"formula": "Ba6Mg2In", "space_group": "Fmmm", "property": "magnetic moments under pressure", "method": {"name": "r²SCAN, from cells of slightly less and more volume with the shape and atoms relaxed, at 0 K", "program": "dft", "known_error": "In our tests of r²SCAN on three strongly magnetic metals, the net moment's fall with pressure was within 12% of the measured one in two of them, but three times too small in YFe₂, and in 29 crystals whose d ln m/d ln V was 1 or more, another meta-GGA found no magnetic order in half, and typically differed by a factor of two in the rest."}, "caution": "Some of these results are doubtful; see the notes after them.", "values": {"log_moment_slope_with_log_volume": 0.65, "hydrostatic_bulk_modulus_GPa": 12.8}, "structure": {"cell": {"a": 6.171, "b": 15.628, "c": 18.508}, "sites": [["Ba", "8h", 0, 0.3718, 0], ["Ba", "16m", 0, 0.1338, 0.1619], ["Mg", "8i", 0, 0, 0.3265], ["In", "4a", 0, 0, 0]], "relaxed_in": "r²SCAN", "starting_structure": "a calculated one from the Alexandria database"}, "ground_state": {"method": "r²SCAN", "program": "dft", "energy_above_hull_meV_per_atom": 15, "magnetic_order": "ferromagnetic", "kind_of_order_is_decided_in_this_method": false}, "notes_on_the_results": {"notes": ["With 2% less and more volume (steps of 0.02 in ln V), and the shape and atoms relaxed, in the same magnetic order, the pressure changes by +0.26 and −0.25 GPa, which is a bulk modulus of 12.8 GPa. Each 1% of volume changes a by 0.27%, b by 0.47% and c by 0.26%.", "The integral of the spin density's size, which is 0.14 μB per atom, changes by −1.40% when squeezed and by +1.19% when stretched, so d ln m/d ln V is 0.65. The net moment changes by +0.009 and −0.008 μB per formula unit.", "Its elastic constants didn't settle whether the structure is mechanically stable, and these results are for it with its symmetry kept.", "The remaining notes are on the crystal's structure and ground state.", "The magnetic order is undecided, since no order with opposed spins was tried. DFT often gives a metal weak moments that the real one lacks, so this one's may not be real."]}, "run_times": {"this_property": ["r²SCAN relaxation in a fixed cell, 6 runs (9 atoms, 192 k-points, spin-polarised): from 39 s to 87 s (both of those: 2 steps) on 16 vCPUs, summing to 6.7 min."]}}